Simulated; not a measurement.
{"step": "CH2CH* → CH2C* + H*", "face": "Cu(111)", "about": "Part of a network of reactions for the thermal atomic layer deposition of Cu on itself. The slab was cut from the crystal at rev-vdW-DF2's lattice (a = 3.608 Å), and is 6.2 Å thick, with its lowest 50% of atoms held. In rev-vdW-DF2's tests of this slab with Cl, CO and an adatom, a finer k-mesh than the energies' moved an energy of adsorption by up to 0.02 eV (1.4%), a wider cell (where the site was the same) by 0.03 eV (2.2%), and more held layers by 0.04 eV (3.0%), where the percentages are of those energies' mean size.", "method": "Plane-wave PAW DFT in our DFT code. rev-vdW-DF2 made the structures and vibrations, from starts that learned potentials proposed, and r²SCAN+rVV10, optB88-vdW and RPBE are single points on those structures. optB88-vdW is close kin to rev-vdW-DF2, so their agreement shows little, and RPBE has no dispersion, so it binds large fragments too weakly. A star marks what is adsorbed. Each fragment is alone in its cell on a clean face, where a film that grows is crowded and rough. Energies are electronic, with no zero-point energy unless they say so. The slab is Cu64, with its lowest 32 atoms held, in a cell of 0.90 nm² by 22.5 Å, with a dipole correction. Its k-mesh is 2×2 shifted for structures and 4×4 shifted for energies, which are extrapolated from a Gaussian smearing of 0.2 eV. Each energy had a search for lower electronic states. rev-vdW-DF2's also tested for a magnet, and the other methods have spin only where it found one. Wavenumbers are with the slab held still, so by the reduced mass the stretch of a bond to one of its atoms is too low, by up to about half where that atom is much the lighter. Reactants and products are each at their lowest found, and apart, from runs that aren't among those timed here. Atoms count as bonded within 1.22 times the sum of their covalent radii plus 0.1 Å, and hollows of different stacking aren't told apart.", "search": "The learned potential PET-MAD began 18 scans and 40 guesses with the bonds half made, and refined the lowest, which it also tried at 24 other places. Another learned potential climbed from 32 copies of the lowest tops. DFT tried 3 of the lowest paths, and a lower one may exist. Moves between sites and conformers are taken to be faster than the step. One calculator jumped between all these structures, which is the likely cause of any warning on its trajectory's energy.", "known_errors": ["Against 15 barriers of small molecules on Ru, Rh, Ir and NiAl, derived from measurements (three are those of functionals that match molecular beams, one of them RPBE), the mean absolute error was 0.41 eV (46% of the mean size) in rev-vdW-DF2, 0.50 (55%) in r²SCAN+rVV10, 0.35 (39%) in optB88-vdW and 0.16 (18%) in RPBE. On average rev-vdW-DF2 put the 7 from the gas 0.56 eV (77%) too low, the 5 splittings on the surface 0.29 eV (31%) too low and the 3 recombinations 0.28 eV (22%) too high. In rev-vdW-DF2, 29 differences between them of over 0.2 eV (0.87 on average) were 58% off, and 86% had the right sign. So rev-vdW-DF2 missed our pass mark (0.2 eV and 25%, with differences under 50% off and 85% right in sign). RPBE met it. Trends between faces are barely tested. No measured case had a halogen, a precursor or a large ligand, or was on Mo or a silicide.", "A random 162 steps were searched again on PET-MAD alone, about three times as hard and from another seed. In rev-vdW-DF2 its top was over 0.1 eV lower (about 14% of a typical barrier) in 24, and that much higher in 11. Only 10 of the lower ones were converged saddles that lead to the products, and those were at most 0.5 eV lower.", "As a test of the program alone, VASP made r²SCAN+rVV10 single points on the same structures for 1099 steps of smaller fragments without spin. Its barriers differed from our DFT code's by a mean 0.004 eV (0.6% of their mean size), and by at most 0.03."], "outcome": "The top is a saddle that was converged on DFT's forces, with a negative curvature along its mode. DFT relaxations from its two sides gave the structures before and after it. Those could stop at 0.05 eV/Å, so either may be a shelf and no true minimum.", "top_above_the_reactants_eV": {"rev-vdW-DF2": 0.95, "r²SCAN+rVV10": 0.93, "optB88-vdW": 1.01, "RPBE": 1.01, "range": "0.08 eV, 8% of their mean size (0.08 eV without RPBE)"}, "reaction_energy_eV": {"rev-vdW-DF2": 0.33, "r²SCAN+rVV10": 0.28, "optB88-vdW": 0.36, "RPBE": 0.33, "range": "0.08 eV, 25% of their mean size (0.08 eV without RPBE)", "signs": "agree"}, "rates": {"about": "By transition-state theory, at kT/h over the highest in free energy of the top and the two sides, with no tunnelling, diffusion or count of equivalent paths. Where two fragments meet, a constant is per site, and is to be multiplied by both coverages. The adsorbate's atoms vibrate harmonically on a rigid slab, with imaginary modes and those under 50 cm⁻¹ raised to that, which understates the entropy of what is loosely bound.", "°C": [200, 300, 400], "forward": {"rev-vdW-DF2_zero_point_change_to_the_top_eV": -0.15, "rev-vdW-DF2_prefactor_over_the_top_at_300_°C_per_s": "6.0e+12", "log10_rate_constant_per_s": {"rev-vdW-DF2": [4.3, 5.8, 6.9], "r²SCAN+rVV10": [4.4, 5.9, 7.0], "optB88-vdW": [3.6, 5.3, 6.4], "RPBE": [3.6, 5.2, 6.4], "range": [0.8, 0.7, 0.6], "range_without_RPBE": [0.8, 0.6, 0.6]}}, "backward": {"rev-vdW-DF2_zero_point_change_to_the_top_eV": -0.02, "rev-vdW-DF2_prefactor_over_the_top_at_300_°C_per_s": "5.0e+12", "log10_rate_constant_per_s": {"rev-vdW-DF2": [6.3, 7.4, 8.3], "r²SCAN+rVV10": [6.0, 7.2, 8.0], "optB88-vdW": [6.0, 7.2, 8.0], "RPBE": [5.6, 6.9, 7.8], "range": [0.7, 0.5, 0.5], "range_without_RPBE": [0.3, 0.2, 0.3]}}}, "in_rev-vdW-DF2": {"apart": {"CH2CH*": "C to 3 Cu; C to 1 Cu", "CH2C*": "C to 3 Cu", "H*": "H to 3 Cu"}, "along_the_path": {"before": {"eV_against_the_top_on_the_structures_mesh": -0.97, "parting_C1–H2_Å": 1.12, "bonded": "C to 3 Cu; C to 1 Cu"}, "top": {"eV_against_the_top_on_the_structures_mesh": 0.0, "parting_C1–H2_Å": 1.75, "bonded": "C to 3 Cu; H to 1 Cu; C to 1 Cu"}, "after": {"eV_against_the_top_on_the_structures_mesh": -0.47, "parting_C1–H2_Å": 2.82, "bonded": "C to 3 Cu; H to 3 Cu"}}, "at_the_top": {"bonds_to_the_slab_Å": {"C1–Cu(s)": [1.95, 1.99, 2.03], "H2–Cu(s)": [1.59], "C3–Cu(s)": [2.37]}, "own_bonds_Å": {"C1–C3": 1.36, "C3–H4": 1.09, "C3–H5": 1.09}, "bader_charge_e": -0.52, "bader_charges_e": {"C1": -0.46, "H2": -0.11, "C3": -0.07, "H4": 0.06, "H5": 0.06}, "work_function_eV": {"clean": 5.02, "with_it": 4.61}, "d_band_centre_of_the_bonded_atoms_when_clean_eV": -2.44, "largest_move_of_a_slab_atom_Å": 0.15, "wavenumbers_cm-1": "817i 113 171 309 365 406 474 597 872 965 1333 1462 1509 3006 3083", "structure_Å": "C1 0.00 0.00 1.33; H2 -1.74 -0.16 1.19; C3 0.17 -0.91 2.33; H4 1.18 -1.09 2.73; H5 -0.65 -1.40 2.86; Cu(s) 1.32 0.82 0.10; Cu(s) -1.23 0.85 0.08; Cu(s) 0.14 -1.56 0.04"}}, "run_times": ["a search for a fragment's poses with the learned potential PET-MAD (69 atoms): 173 s on 16 vCPUs (AMD EPYC).", "a search for a step's saddles with the learned potential PET-MAD (69 atoms): 530 s on 16 vCPUs (AMD EPYC).", "rev-vdW-DF2 search for a saddle and its ends in our DFT code, with the learned potential PET-MAD choosing the steps (69 atoms): 764 s on 16 vCPUs (AMD EPYC).", "rev-vdW-DF2 relaxation of a slab in our DFT code (64 atoms): 33 s on 16 vCPUs (AMD EPYC).", "rev-vdW-DF2 single point on a slab in our DFT code, with a search for lower electronic states, 3 runs (64 to 69 atoms): 61 to 339 s each on 16 vCPUs (AMD EPYC, Intel Xeon).", "r²SCAN+rVV10 single point on a slab in our DFT code, with a search for lower electronic states, 2 runs (64 to 69 atoms): 156 to 267 s each on 16 vCPUs (AMD EPYC, Intel Xeon).", "optB88-vdW single point on a slab in our DFT code, with a search for lower electronic states, 2 runs (64 to 69 atoms): 51 to 68 s each on 16 vCPUs (AMD EPYC).", "RPBE single point on a slab in our DFT code, with a search for lower electronic states, 2 runs (64 to 69 atoms): 42 to 43 s each on 16 vCPUs (AMD EPYC).", "searches for saddles and their ends with a learned potential, and not DFT (69 atoms): 12 s on one shared H100.", "rev-vdW-DF2 force constants of an adsorbate by finite differences in our DFT code (69 atoms): 498 s on 16 vCPUs (AMD EPYC)."]}